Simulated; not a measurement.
{"formula": "HfSnO4", "space_group": "Cmmm", "property": "point defect", "of": {"defect": "Al on Hf's site"}, "method": {"name": "HSE06 supercell at one k-point, with the atoms held where r²SCAN left them after a search in PBEsol, and corrected for its size", "program": "VASP 6.6.1, with our DFT code for the band gap and the permittivities, and pydefect 0.10.1 for the correction", "known_error": "Only two deep acceptors' levels were checked, which were 0.06 and 0.13 eV deeper than measured; it binds localised holes less deeply than our study in r²SCAN, by up to 2 eV in the widest gaps."}, "notes": ["Charges from +1 to −1 were calculated, in a supercell of 72 atoms whose images lie 9.6 Å apart. There, at one mean-value k-point, away from Γ, VASP relaxed ten defect structures with PBEsol, and then, with r²SCAN, the best at each charge that the defect held. A relaxation stops, often at its first step in the second functional, once it is predicted to gain under 4 meV more in the first or 8 meV in the second, and that gain is counted. One that runs out of steps may have up to 50 meV left. The size correction (after Kumagai and Oba) uses a static permittivity of 14.2 to 17.7 by axis.", "VASP then ran HSE06 on three of the defect's structures and on the perfect cell, with the atoms held. Those are the states that were stable in r²SCAN or might become so, and the hybrid hasn't tested any other charge. The valence-band top is the perfect cell's highest level, moved by r²SCAN's step from its k-point to the true top, and the gap of 4.1 eV is HSE06's by our DFT code. These values leave out spin–orbit coupling, which hardly changes the ground state's gap.", "Only the nearest neighbours are listed, so longer bonds may be left out.", "The remaining notes are on the crystal's structure and ground state.", "The gap in r²SCAN is typically 20 to 30% too narrow, by our tests."], "caution": "Some of these results are doubtful; see the notes after them.", "structure": {"cell": {"a": 6.779, "b": 6.831, "c": 3.201}, "sites": [["Hf", "2a", 0, 0, 0], ["Sn", "2c", 0.5, 0, 0.5], ["O", "4h", 0.1957, 0, 0.5], ["O", "4i", 0, 0.3062, 0]], "relaxed_in": "r²SCAN", "starting_structure": "a calculated one, made by putting other elements into a structure from the Materials Project or the Crystallography Open Database and relaxing it with the learned potential PET-OMat"}, "values": {"host_band_gap_eV": 4.12, "stable_charges": [0, -1], "further_charges_may_be_stable": true, "transition_levels": [{"charges": "0/-1", "above_valence_band_eV": 0.7, "below_conduction_band_eV": 3.41}]}, "ground_state": {"method": "r²SCAN", "program": "our DFT code", "energy_above_hull_meV_per_atom": 26, "magnetic_order": "none"}, "notes_on_the_results": {"notes": ["As the Fermi level rises through the gap, the defect's charge goes from 0 to −1. (0/−1) lies 0.70 eV above the valence-band top and 3.41 eV below the conduction-band bottom. No positive state was found to be stable in the gap (but no starting structure put a second hole into the first one's distortion).", "Counting from the valence-band top, the study from r²SCAN's energies, in the same gap, has (0/−1) at 1.06 eV. That study's energy at a charge of 0 isn't plain r²SCAN's, whose self-interaction tends to spread a carrier. The trapped hole's energy is taken from its orbital, as calculated in the same structure without that carrier.", "At a charge of −1, it has 6 O at 1.97 to 2.01 Å, where Hf had 6 O at 2.08 Å. At a charge of 0, with one unpaired electron and 80% of the atoms' spin on one O, it has 6 O at 1.88 to 2.13 Å, where Hf had 6 O at 2.08 Å.", "With self-interaction taken out, the study in r²SCAN traps a hole 1.06 eV from the valence-band top, at a charge of 0. Methods can differ by half an eV or more on such a carrier, even on one structure.", "HSE06 often makes so wide a gap too narrow, by a few tenths of an eV or, in the widest, by over 2 eV, so levels may lie further from one edge or both than is given, and one just inside the true gap may be missed."]}, "run_times": {"this_property": ["Our DFT code, r²SCAN single point (6 atoms, 128 k-points): 15 s on 4 vCPUs (AMD EPYC 7R43).", "Our DFT code, HSE06 single point (6 atoms, 64 k-points): 5 s on 16 vCPUs (AMD EPYC).", "Our DFT code, r²SCAN single point with band energies (6 atoms, 250 k-points, bands at 4 k-points): 7 s on 4 vCPUs (Intel Xeon Platinum 8488C).", "Our DFT code, r²SCAN DFPT Γ-point phonons, permittivity and Born charges with their ground state (6 atoms, 128 k-points, further k-points of its own for the field's response): 26 s on 4 vCPUs (Intel Xeon 6975P-C).", "pydefect, finite-size charge corrections, 18 runs: 2 to 3 s each on 4 vCPUs, summing to 45 s.", "Its runs, timed or not, include those on the perfect crystal, and the semilocal search for the defect's structures."]}}